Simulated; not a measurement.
{"formula": "Rb3PrTb2Te6", "space_group": "C2/m", "property": "band gap", "method": {"name": "HSE06, without phonons or spin–orbit coupling, but for the values that name the coupling", "program": "our DFT code", "known_error": "In our tests on six semiconductors with 4f electrons in the core, HSE06's gap was narrower than the measured one, mostly an edge of absorption, by 0.35 eV on average and by up to 0.6."}, "notes": ["HSE06's band edges were sought on its k-mesh, at points where the ground state's bands lie at or near their edges, and where its own levels pointed to a narrower gap. So a place that symmetry doesn't fix is usually taken from those bands, and is only rough.", "Real 4f levels can lie within the gap, and absorb light below it.", "Coordinates of k are in the reciprocal axes of the conventional cell.", "The remaining notes are on the crystal's structure and ground state.", "Pr and Tb are calculated as trivalent, with their 4f electrons held in the core, so those moments and levels are left out. Their PAW files are pslibrary's, regenerated with an added f projector that was set by agreement with VASP.", "The ground state's values with spin–orbit coupling are our DFT code's without it, plus the changes that VASP finds in r²SCAN, since our DFT code can't add it with our PAW files that hold 4f electrons in the core."], "caution": "The crystal's structure or ground state is in some doubt; see the notes after the results.", "structure": {"cell": {"a": 7.869, "b": 13.63, "c": 8.841, "beta": 107.27}, "sites": [["Rb", "2a", 0, 0, 0], ["Rb", "4g", 0, 0.3361, 0], ["Pr", "2d", 0, 0.5, 0.5], ["Tb", "4h", 0, 0.1671, 0.5], ["Te", "4i", 0.2261, 0, 0.7039], ["Te", "8j", 0.2394, 0.3291, 0.7052]], "relaxed_in": "r²SCAN+rVV10", "starting_structure": "a calculated one from the Alexandria database"}, "values": {"band_gap_eV": 1.92, "gap_type": "indirect", "valence_top_at": "Γ", "conduction_bottom_at": "zone-boundary point k = (0, 1, 0)", "least_direct_gap_eV": 2.53, "least_direct_gap_at": "near k = (0, 0.84, 0)", "band_gap_with_spin_orbit_eV": 1.62, "least_direct_gap_with_spin_orbit_eV": 2.41}, "ground_state": {"method": "r²SCAN+rVV10", "program": "our DFT code", "energy_above_hull_meV_per_atom": 2, "band_gap_eV": 1.55, "band_gap_with_spin_orbit_eV": 1.26, "magnetic_order_without_4f_moments": "none"}, "notes_on_the_results": {"notes": ["The gap with spin–orbit coupling is HSE06's, less the 0.30 eV that the coupling takes from the gap in VASP's r²SCAN on this structure. That is only an estimate, and may be too wide, since VASP's band edges weren't searched for. The least direct gap with it is estimated in the same way. The coupling can't be added in our DFT code, since our PAW files with 4f electrons in the core are only scalar-relativistic.", "The remaining notes are on the crystal's structure and ground state.", "The ground state's band edges weren't searched for again with spin–orbit coupling, so its gap with that may be too wide."]}, "run_times": {"this_property": ["Our DFT code, HSE06 single point with band energies (12 atoms, 3×3×3 k-mesh, bands at 8 k-points): 5.4 min on 16 vCPUs (Intel Xeon)."]}}